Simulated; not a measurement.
{"formula": "ScTiAs", "space_group": "I4/mmm", "property": "magnetic ground state among collinear orders", "method": {"name": "r²SCAN", "program": "dft", "known_error": "On metals with no moment on V to Ni or in an f shell in our tests, it told rightly whether a magnet has a net moment or is an antiferromagnet in 4 of 7, gave moments to 7 of 18 that have no magnetic order, and made weak magnets' moments several times too large. Its competing phases and elements may have used any of our builds. Put on one zero, their energies agreed within 0.13 meV per atom in nine of ten, but about one magnetic run in fifty ended in another state."}, "notes": ["The moments are spins alone, and a site's is that within a sphere whose radius is about 0.4 of its atom's shortest bond.", "r²SCAN can give a metal moments that are too large, or that the real one lacks, and can choose the wrong order."], "caution": "Some of these results are doubtful; see the notes after them.", "values": {"magnetic_order": "antiferromagnetic", "kind_of_order_is_decided_in_this_method": true, "net_moment_μB_per_formula_unit": 0.0, "site_moments_μB": {"Sc": [0.04, -0.04, 0.0], "Ti": [0.61, -0.61]}, "list_of_orders": [{"order": "spins opposed in half of the Ti–Ti pairs at 2.70 Å, all of the bridged Ti–Ti pairs at 3.82 Å and half of the Ti–Ti pairs at 7.34 Å", "energy_meV_per_magnetic_atom": -22}, {"order": "the ground state's order (spins opposed in half of the Ti–Ti pairs at 2.70 Å, none of the bridged Ti–Ti pairs at 3.82 Å and half of the Ti–Ti pairs at 7.34 Å)", "energy_meV_per_magnetic_atom": -20}, {"order": "spins opposed in none of the Ti–Ti pairs at 2.70 Å, none of the bridged Ti–Ti pairs at 3.82 Å and all of the Ti–Ti pairs at 7.34 Å", "energy_meV_per_magnetic_atom": -0.5}, {"order": "parallel spins (0.5 μB on Ti)", "energy_meV_per_magnetic_atom": 0}]}, "structure": {"cell": {"a": 3.818, "c": 14.729}, "sites": [["Sc", "4e", 0, 0, 0.1768], ["Ti", "4c", 0, 0.5, 0], ["As", "4e", 0, 0, 0.367]], "relaxed_in": "r²SCAN", "starting_structure": "a calculated one from the Open Quantum Materials Database"}, "ground_state": {"method": "r²SCAN", "program": "dft", "energy_above_hull_meV_per_atom": 11}, "notes_on_the_results": {"notes": ["By their coarse meshes of k-points, the list's energies can be several meV off.", "The crystal lies 11 meV per atom above another structure of this formula, one from Alexandria in space group P4/nmm.", "Spins are opposed in half of the Ti–Ti pairs at 2.70 Å and in half at 3.82 Å.", "This is the lowest state found from nine collinear starts. The list's distances and energies, per Ti, are from rougher runs with fewer k-points, on the structure relaxed from parallel spins. With the two compared states relaxed and with the full k-points, this state lies 28 meV per Ti below parallel spins. The order that is lowest in the list ends 0.8 meV per Ti above this one. The list leaves out further states, from −0.4 up.", "In its magnetic order, a distortion shifts atoms by up to 0.03 Å, which is averaged out in the structure that is given."]}}